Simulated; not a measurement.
{"material": "amorphous Al₆₈Mg₃₂ oxide", "nominal_atomic_percent": {"Al": 29.06, "Mg": 13.68, "O": 57.26}, "how_its_cells_were_made": "The learned potential PET-MAD-S 1.6 cooled 6 melts of about 102 atoms (starting temperature 3000 to 3300 K) at 65 to 72 K/ps, with its pressure corrected to DFT's, to 45% of their starting temperature, and then to 300 K in a few ps. VASP, in r²SCAN+rVV10 without spin, then relaxed each glass's atoms and volume at 0 K. Springs kept the hot anions from pairing. So fast a quench leaves more disorder than a real glass has, and the composition may really crystallise or unmix.", "cell": "Number 1 of 6. One cell's values scatter about the glass's.", "atoms_in_the_cell": {"Al": 30, "Mg": 14, "O": 59}, "structure": {"method": "A learned potential's quench, last relaxed in r²SCAN+rVV10 by our DFT code.", "cubic_cell_side_angstrom": 10.404, "positions_angstrom": {"Al": [[4.2, 1.91, 8.51], [7.07, 8.79, 0.38], [1.35, 5.95, 5.06], [6.02, 6.53, 6.67], [4.66, 9.88, 2.99], [4.86, 2.5, 2.65], [5.71, 3.76, 5.07], [7.62, 6.14, 10.15], [10.32, 2.12, 0.87], [0.56, 5.8, 0.78], [6.47, 5.52, 2.68], [0.0, 9.25, 1.34], [0.53, 2.48, 6.66], [0.81, 5.59, 7.96], [9.61, 2.02, 3.71], [9.93, 7.63, 9.35], [5.53, 1.09, 5.71], [1.56, 3.58, 9.52], [6.87, 3.68, 7.62], [7.67, 9.98, 2.81], [10.36, 0.47, 9.13], [6.54, 8.92, 5.38], [2.09, 0.65, 2.56], [8.92, 7.54, 3.01], [0.89, 9.47, 7.15], [3.56, 5.17, 1.66], [7.62, 3.1, 1.99], [4.65, 6.78, 9.71], [9.96, 5.02, 3.51], [4.08, 7.15, 3.91]], "Mg": [[9.17, 7.47, 6.11], [3.13, 4.1, 6.87], [3.33, 7.42, 6.67], [2.48, 8.0, 1.26], [9.13, 3.96, 9.4], [1.26, 8.87, 4.35], [7.45, 9.34, 8.11], [8.24, 1.37, 6.63], [2.82, 3.49, 4.23], [2.63, 0.79, 6.01], [7.66, 1.47, 9.47], [5.82, 3.95, 10.28], [2.82, 9.53, 9.13], [5.19, 0.6, 0.51]], "O": [[3.79, 0.69, 9.64], [7.05, 4.97, 8.95], [10.0, 6.23, 4.87], [6.35, 3.84, 3.35], [8.36, 8.75, 1.63], [6.59, 2.52, 6.08], [8.83, 0.33, 8.25], [5.15, 7.5, 5.34], [8.16, 1.25, 2.99], [2.13, 6.12, 1.7], [9.82, 6.13, 2.2], [4.25, 1.26, 6.9], [2.01, 5.76, 6.71], [0.6, 9.21, 8.87], [9.04, 3.59, 3.12], [3.08, 3.27, 8.64], [5.81, 2.65, 8.79], [4.38, 5.22, 0.11], [3.78, 8.44, 2.78], [7.87, 8.95, 4.2], [6.01, 2.37, 1.28], [1.55, 5.47, 9.51], [6.78, 10.34, 6.5], [10.14, 6.91, 7.74], [0.91, 0.85, 7.34], [4.14, 4.6, 5.3], [8.21, 8.03, 9.48], [1.21, 4.56, 4.01], [3.51, 3.57, 2.35], [0.82, 1.91, 9.72], [7.56, 6.52, 3.49], [1.72, 9.83, 1.4], [4.76, 5.97, 2.79], [9.71, 2.05, 5.45], [7.29, 7.79, 6.69], [6.62, 10.18, 9.79], [4.78, 6.7, 7.91], [2.23, 0.15, 4.23], [3.53, 8.04, 10.05], [2.06, 2.74, 5.88], [0.02, 8.91, 5.83], [6.19, 7.23, 0.18], [5.37, 10.07, 4.56], [10.33, 8.68, 3.02], [4.75, 2.21, 4.4], [9.78, 0.29, 0.47], [6.1, 9.8, 1.92], [0.4, 3.84, 7.9], [9.38, 5.83, 10.01], [0.57, 3.87, 0.66], [2.48, 7.24, 4.7], [3.91, 0.91, 2.22], [8.59, 2.64, 0.49], [7.15, 4.88, 1.17], [0.45, 7.73, 0.45], [6.54, 4.92, 6.31], [0.59, 1.71, 2.56], [8.35, 2.82, 8.03], [2.62, 9.18, 7.08]]}}, "density": {"method": "The volume that VASP's r²SCAN+rVV10 gave after the learned potential's quench.", "known_error": "It was 4% from the measured density (root mean square) in 45 oxide glasses and dense films.", "g_per_cm3": 3.09}, "thermal_conductivity": {"method": "Calculated by the harmonic theory of Allen and Feldman, in r²SCAN+rVV10 without spin, by our plane-wave PAW DFT code. That relaxed the cell's atoms again at its volume, to 0.003 eV/Å, and found its force constants by perturbation theory, at 500 eV and Γ. They were interpolated to 4×4×4 wavevectors, with the long-ranged forces of the Born charges. A mode's diffusivity sums its couplings to the others by the heat flux, and we gave that sum's delta function a Gaussian's standard deviation of 1.4 meV, which is four spacings of the lower half of the modes. The modes have Bose–Einstein statistics, and the structure is frozen at every temperature. Anharmonicity, the long free paths of sound waves, any electrons' heat and a film's interfaces are left out.", "known_error": "It usually reads low, and it failed its check on films. For about 55 bulk oxide glasses at room temperature, it gave a median 0.8 of the measured value, and 0.65 to 1.1 for eight in ten. About a quarter of those were measured as diffusivities, which we multiplied by our own heat capacities. For 19 oxide and nitride films the median was 0.8 too, but that range was 0.5 to 1.6, and it predicted the changes between one laboratory's films no better than assuming none. In–Zn and In–Ga–Zn oxides read 0.45 to 0.75, and no oxide of Hf or Zr could be checked. Other temperatures are nearly unchecked, and the cold values can be much lower still, as Si₃N₄'s was at 100 K.", "cautions": ["Some of these results are doubtful; see the notes after them."], "at_300_k_w_per_m_k": 1.52, "along_x_y_and_z_at_300_k_w_per_m_k": [1.43, 1.63, 1.51], "by_temperature_w_per_m_k": {"100 K": 0.592, "150 K": 0.939, "200 K": 1.2, "250 K": 1.39, "300 K": 1.52, "400 K": 1.69, "500 K": 1.79, "600 K": 1.85}, "notes_on_the_results": {"cautions": ["In this cell, halving or doubling the Gaussian changes the value at 100 K by 11%."]}}, "dielectric_response": {"method": "Perturbation theory in r²SCAN+rVV10 by our DFT code, on a shifted 2×2×2 mesh, with the ions' part from the harmonic modes at Γ. One soft mode can dominate that part in a cell.", "known_error": "These weren't themselves checked against measurements. In 356 oxide cells both constants were a median 2% above those of a method in VASP, whose static constant erred by about 25% against measured oxides. That one was 1.6 to 1.8 times too high for five of nine films with much La or Zr, and only 0.4 to 0.6 of the four highest measured constants, those of Nb₂O₅, SrTa₂O₆, LaLuO₃ and a bismuth borate.", "electronic_dielectric_constant": 2.81, "static_dielectric_constant": 8.81, "mean_born_charges_e": {"Al": 2.68, "Mg": 1.99, "O": -1.84}}, "run_times": ["r²SCAN+rVV10 relaxation, perturbation theory with a field and Allen–Feldman sums in our DFT code (103 atoms): 404 s on 16 vCPUs (AMD EPYC)."]}